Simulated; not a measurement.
{"formula": "HgCdTe2", "space_group": "P3m1", "property": "self-trapping of a carrier as a small polaron", "of": {"carrier": "electron"}, "method": {"name": "r²SCAN+rVV10 supercell at one k-point, searched from several distortions in PBEsol, with the carrier's self-interaction avoided by taking its energy from an orbital of the distorted, neutral cell and its forces from a run with a twentieth of it", "program": "VASP 6.6.1, with our DFT code for the permittivities", "known_error": "In 34 cases in oxides and halides, of which only three were free holes, it agreed with measurement on whether a carrier traps itself."}, "notes": ["A starting distortion around a single atom was calculated for Hg, and for no other element.", "The values leave out spin–orbit coupling.", "The remaining notes are on the crystal's structure and ground state.", "With spin–orbit coupling a gap in r²SCAN+rVV10 is usually too narrow, so it needn't be nearer the real one than the gap without."], "caution": "Some of these results are doubtful; see the notes after them.", "structure": {"cell": {"a": 4.606, "c": 7.556}, "sites": [["Hg", "1a", 0, 0, 0], ["Cd", "1b", "1/3", "2/3", 0.4985], ["Te", "1a", 0, 0, 0.3747], ["Te", "1b", "1/3", "2/3", 0.8731]], "relaxed_in": "r²SCAN+rVV10", "starting_structure": "a calculated one from the Open Quantum Materials Database"}, "values": {"trapping_energy_eV": 0.0}, "ground_state": {"method": "r²SCAN+rVV10", "program": "our DFT code", "energy_above_hull_meV_per_atom": 9, "magnetic_order": "none"}, "notes_on_the_results": {"notes": ["The supercell has 48 atoms, and its images lie 11.9 Å apart. In that cell, at one mean-value k-point, away from Γ, VASP relaxed one starting distortion with PBEsol, in which it never bound the electron, and then that one with r²SCAN+rVV10. In r²SCAN+rVV10, at that k-point, the undistorted cell's lowest empty orbital is 57% on Te, 37% on Hg and 6% on Cd, counting only what lies within spheres about the atoms, which would miss much of it if it is s-like.", "No self-trapped electron was found. From the likeliest starting structure it spread too far to count as localised in both functionals, even when the forces that it exerts on the atoms were artificially increased. So the trapping energy is given as 0. A large polaron, wider than the cell, isn't ruled out.", "Another form of this crystal is 5 meV per atom lower, so this one may be unstable to a distortion that this supercell can't hold.", "The remaining notes are on the crystal's structure and ground state.", "In r²SCAN+rVV10, a gap as narrow as this crystal's is often half the real one, or less."]}, "run_times": {"this_property": ["Our DFT code, r²SCAN single point, 2 runs (4 atoms): 4 s (75 k-points) and 8 s (320 k-points) on 4 vCPUs (AMD EPYC).", "Our DFT code, r²SCAN single point with band energies, 3 runs (4 atoms, 196 k-points): from 7 s (bands at 7 k-points) to 11 s (bands at 117 k-points) on 4 vCPUs (AMD EPYC), summing to 25 s.", "Our DFT code, r²SCAN DFPT permittivity and Born charges with their ground state (4 atoms, 75 k-points): 2.5 min on 4 vCPUs (AMD EPYC).", "Our DFT code, r²SCAN DFPT Γ-point phonons with their ground state (4 atoms, 75 k-points): 6.7 min on 4 vCPUs (AMD EPYC).", "pydefect, finite-size charge corrections: 3 s on 4 vCPUs (Intel Xeon)."]}}